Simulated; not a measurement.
{"formula": "CaIrVO6", "space_group": "C2/c", "property": "band gap", "method": {"name": "HSE06, without phonons or spin–orbit coupling", "program": "The DFT code (and the DFT code for the ground state's spin–orbit coupling)", "known_error": "In our one test on a magnet of a 4d or 5d metal HSE06's gap was about 2 eV wider than the measured one, and in 44 magnetic insulators of 3d metals it missed by 0.7 eV on average."}, "notes": ["Whether the gap is direct is judged in the zone of the magnetic cell, which is twice as large as the crystal's primitive cell and folds its bands.", "Spin–orbit coupling, which is left out, may change this gap.", "An atomic sphere holds only a third to three quarters of a 4d or 5d ion's spin.", "The remaining notes are on the crystal's structure and ground state.", "The magnetic orders were compared without spin–orbit coupling, which is strong on Ir, and can change which is lowest.", "r²SCAN can choose the wrong magnetic order, or give one to a crystal that really has none."], "caution": "The crystal's structure or ground state is in some doubt; see the notes after the results.", "structure": {"cell": {"a": 4.964, "b": 8.633, "c": 10.358, "beta": 92.41}, "sites": [["Ca", "4a", 0, 0, 0], ["Ir", "4e", 0, 0.3394, 0.25], ["V", "4e", 0, 0.64, 0.25], ["O", "8f", 0.1285, 0.4931, 0.6339], ["O", "8f", 0.172, 0.1799, 0.6527], ["O", "8f", 0.1855, 0.1765, 0.153]], "relaxed_in": "r²SCAN", "starting_structure": "a calculated one from the Alexandria database"}, "values": {"band_gap_eV": 1.94, "gap_type": "indirect", "least_direct_gap_eV": 1.99, "band_gap_with_spin_orbit_eV": null, "sizes_of_the_largest_moments_within_atomic_spheres_μB": {"Ir": 0.78, "O": 0.31}}, "ground_state": {"method": "r²SCAN", "program": "The DFT code, and the DFT code for spin–orbit coupling, in r²SCAN's locally collinear form", "energy_above_hull_meV_per_atom": 123, "band_gap_eV": 0.82, "band_gap_with_spin_orbit_eV": 0.66, "magnetic_order": "antiferromagnetic"}, "notes_on_the_results": {"notes": ["HSE06 with spin–orbit coupling isn't set up here for magnets. The change that the coupling makes in r²SCAN would leave a gap of 1.77 eV, but what it does to this partly filled shell there needn't hold in HSE06.", "The remaining notes are on the crystal's structure and ground state.", "The crystal's relaxation began in space group P-31c with 18 atoms in the primitive cell, and didn't keep that symmetry.", "The pattern of the opposed spins is in doubt, since the order that was lowest in rougher runs seems to lack a change of structure by which the ground state gained.", "Against the structure on which the magnetic orders were first compared, the lowest one's relaxation strains the crystal by up to 2.3% and shifts atoms by up to 0.23 Å.", "The two runs' gaps are 0.67 eV with the coupling and 0.84 eV without it, and the gap that is given adds that change to the ground state's own. The spins' common axis was held where it started, and another may be lower in energy.", "With spin–orbit coupling, Ir's spin density can point many ways within each atom, and r²SCAN has no unique form for that. The run with it takes the locally collinear form, which follows the spin's direction at each point. The gap and Ir's spin can depend strongly on that choice, and on the code. The projected form, which is the DFT code's default and takes only the spin along one axis, tends to give narrower gaps, and the multicollinear form wider ones. None is known to be the most accurate."]}, "run_times": {"this_property": ["HSE06 single point with band energies (36 atoms, 20 k-points, bands at 9 k-points, spin-polarised): 95 s on 16 vCPUs (AMD EPYC)."]}}